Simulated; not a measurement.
{"fragment": "Si3H8", "formula": "Si3H8", "face": "hexagonal MoSi₂(10-11)", "about": "Part of a network of reactions for the thermal atomic layer deposition of MoSi2 on itself. The slab was cut from the crystal at rev-vdW-DF2's lattice (a = 4.612, c = 6.600 Å), and is 6.8 Å thick, with its lowest 45% of atoms held and Si outermost. In rev-vdW-DF2 it had the lowest surface energy, by only 0.7%, of 24 endings of 6 low-index faces that aren't polar, each in its smallest cell, at chemical potentials midway between those of the film's equilibria with its two neighbouring solids. In rev-vdW-DF2's tests of this slab with Cl, CO and an adatom, a finer k-mesh than the energies' moved an energy of adsorption by up to 0.02 eV (1.5%), a wider cell (where the site was the same) by 0.02 eV (1.3%), and more held layers by 0.03 eV (2.0%), where the percentages are of those energies' mean size. The solid MoSi2 of a cycle's reactions is the usual form, against which this one's static energy is +0.028 eV an atom in rev-vdW-DF2. The film is taken to be this form of the crystal, though it may grow in another, or be amorphous.", "method": "Plane-wave PAW DFT. rev-vdW-DF2 made the structures and vibrations, from starts that learned potentials proposed, and r²SCAN+rVV10, optB88-vdW and RPBE are single points on those structures. optB88-vdW is close kin to rev-vdW-DF2, so their agreement shows little, and RPBE has no dispersion, so it binds large fragments too weakly. A star marks what is adsorbed. Each fragment is alone in its cell on a clean face, where a film that grows is crowded and rough. Energies are electronic, with no zero-point energy unless they say so. The slab is Mo18Si42, with its lowest 27 atoms held, in a cell of 1.07 nm² by 25 Å, with a dipole correction. Its k-mesh is 2×2 shifted for structures and 3×3 for energies, which are extrapolated from a Gaussian smearing of 0.2 eV. Each energy had a search for lower electronic states. rev-vdW-DF2's also tested for a magnet, and the other methods have spin only where it found one. Free molecules and solids were relaxed in rev-vdW-DF2 too, in cells and meshes of their own, and each method has one cutoff for them and the slab. Atoms count as bonded within 1.22 times the sum of their covalent radii plus 0.1 Å, and hollows of different stacking aren't told apart. Wavenumbers are with the slab held still, so by the reduced mass the stretch of a bond to one of its atoms is too low, by up to about half where that atom is much the lighter.", "search": "The learned potential PET-MAD relaxed 112 starts, which were made by bringing the free molecule down onto the face, so a form that lies behind a barrier isn't among them. It then tried 64 changes to the lowest. Another learned potential relaxed 144 more starts. DFT relaxed 5 of the proposed structures.", "known_errors": ["Against 9 binding energies of H, O and small molecules on Ru, Rh and Ir, derived from measurements, the mean absolute error was 0.33 eV (29% of the mean size) in rev-vdW-DF2, 0.49 (43%) in r²SCAN+rVV10, 0.33 (29%) in optB88-vdW and 0.29 (25%) in RPBE. In rev-vdW-DF2, all of them were too strong. RPBE's error is mostly that of NH₃ and two alkanes, which it binds too weakly or not at all. In rev-vdW-DF2, 7 differences between them of over 0.2 eV (0.61 on average) were 25% off, and 100% had the right sign. So rev-vdW-DF2 missed our pass mark (0.2 eV and 25%, with differences under 50% off and 85% right in sign). Trends between faces are barely tested. No measured case had a halogen, a precursor or a large ligand, or was on Mo or a compound.", "A random 75 early fragments were searched again, about three times as hard and from another seed. In rev-vdW-DF2 that found a state over 0.1 eV lower (3% of a mean formation energy) in 6 of them, by at most 0.8 eV. The larger ones among them had had about 50 to 65 starts on PET-MAD, where later ones have 112."], "first_starts_that_became_something_else_on_PET-MAD": {"SiH3SiHSiH3* + H*": 2, "SiH3SiH2SiH2* + H*": 1}, "adsorption_energy_eV": {"reaction": "Si3H8(g) → Si3H8*", "rev-vdW-DF2": -0.52, "r²SCAN+rVV10": -0.48, "optB88-vdW": -0.62, "RPBE": 0.26, "range": "0.88 eV, 187% of their mean size (0.14 eV without RPBE)", "signs": "differ, but only by RPBE's"}, "formation_energy_eV": {"reaction": "3 SiH4(g) → Si3H8* + 2 H2(g)", "rev-vdW-DF2": -0.36, "r²SCAN+rVV10": -0.3, "optB88-vdW": -0.43, "RPBE": 0.46, "range": "0.89 eV, 230% of their mean size (0.13 eV without RPBE)", "signs": "differ, but only by RPBE's"}, "desorption": {"about": "Whole, by detailed balance with an ideal gas, assuming that every collision sticks with no barrier, on 15 sites a nm². It may react sooner. The adsorbate's atoms vibrate harmonically on a rigid slab, with imaginary modes and those under 50 cm⁻¹ raised to that, which understates the entropy of what is loosely bound.", "°C": [200, 300, 400], "rev-vdW-DF2_zero_point_change_on_adsorbing_eV": 0.01, "free_energy_of_adsorption_at_10_Pa_eV": {"rev-vdW-DF2": [0.68, 0.92, 1.16], "r²SCAN+rVV10": [0.72, 0.96, 1.2], "optB88-vdW": [0.58, 0.82, 1.06]}, "log10_rate_constant_per_s": {"rev-vdW-DF2": [11.2, 12.0, 12.5], "r²SCAN+rVV10": [11.6, 12.3, 12.8], "optB88-vdW": [10.1, 11.1, 11.8], "range": [1.5, 1.2, 1.0]}, "unbound_at_this_structure_or_too_weakly_bound_for_a_rate_in": ["RPBE"]}, "in_rev-vdW-DF2": {"bonded": "no bond to the slab", "bonds_to_the_slab_Å": "none, and the nearest contact is 2.50 Å", "own_bonds_Å": {"Si1–H2": 1.5, "Si1–H3": 1.5, "Si1–H4": 1.5, "Si1–Si5": 2.35, "Si5–H6": 1.5, "Si5–H7": 1.51, "Si5–Si8": 2.35, "Si8–H9": 1.49, "Si8–H10": 1.5, "Si8–H11": 1.49}, "bader_charge_e": -0.03, "bader_charges_e": {"Si1": 1.94, "Si5": 1.22, "Si8": 1.97}, "work_function_eV": {"clean": 5.07, "with_it": 4.91}, "largest_move_of_a_slab_atom_Å": 0.01, "wavenumbers_cm-1": "32 32 47 54 66 90 102 118 136 310 371 403 414 447 540 558 667 675 826 840 880 899 905 911 915 2011 2115 2124 2138 2142 2148 2152 2160", "structure_Å": "Si1 0.00 0.00 3.06; H2 0.97 -1.07 2.66; H3 -1.13 0.01 2.08; H4 -0.56 -0.33 4.41; Si5 1.01 2.12 3.19; H6 2.05 2.10 4.26; H7 1.72 2.44 1.89; Si8 -0.59 3.78 3.66; H9 -1.72 3.72 2.69; H10 -1.12 3.53 5.04; H11 0.03 5.14 3.62"}, "run_times": ["a search for a fragment's poses with the learned potential PET-MAD (71 atoms): 670 s on 16 vCPUs (Intel Xeon).", "relaxations with a learned potential, and not DFT (71 atoms): 22 s on one shared H100.", "rev-vdW-DF2 relaxation of a slab, 6 runs (60 to 71 atoms): 35 to 234 s each on 16 vCPUs (AMD EPYC, Intel Xeon).", "rev-vdW-DF2 single point on a slab, with a search for lower electronic states, 3 runs (60 to 71 atoms): 21 to 197 s each on 16 vCPUs (AMD EPYC, Intel Xeon).", "r²SCAN+rVV10 single point on a slab, with a search for lower electronic states, 2 runs (60 to 71 atoms): 94 to 150 s each on 16 vCPUs (Intel Xeon).", "optB88-vdW single point on a slab, with a search for lower electronic states, 2 runs (60 to 71 atoms): 25 to 38 s each on 16 vCPUs (AMD EPYC, Intel Xeon).", "RPBE single point on a slab, with a search for lower electronic states, 2 runs (60 to 71 atoms): 33 to 51 s each on 16 vCPUs (Intel Xeon).", "rev-vdW-DF2 force constants of an adsorbate by finite differences in the DFT code, 2 runs (71 atoms): 292 to 297 s each on 16 vCPUs (AMD EPYC)."]}